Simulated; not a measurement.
{"formula": "Ba5Ru2O10", "space_group": "P6_3/mmc", "property": "altermagnetism and spin splitting", "method": {"name": "r²SCAN", "program": "dft", "known_error": "Its classing of a given order agreed with a second analysis for all 137 antiferromagnets in our tests, so it is as sure as the calculated order and structure."}, "notes": ["These values belong to the calculated collinear order, which may well not be the real one, and another order would have others.", "The remaining notes are on the crystal's structure and ground state.", "A real form can lie above another if it is made at high pressure or temperature. DFT can also misrank two forms, as r²SCAN puts rutile above anatase, and hcp Co above bcc.", "r²SCAN can choose the wrong magnetic order, or give one to a crystal that really has none."], "caution": "The crystal's structure or ground state is in some doubt; see the notes after the results.", "structure": {"cell": {"a": 5.968, "c": 17.892}, "sites": [["Ba", "2c", "1/3", "2/3", 0.25], ["Ba", "4e", 0, 0, 0.1355], ["Ba", "4f", "1/3", "2/3", 0.0156], ["Ru", "4f", "1/3", "2/3", 0.6733], ["O", "2a", 0, 0, 0], ["O", "6h", 0.813, 0.626, 0.25], ["O", "12k", 0.4878, 0.9756, 0.6165]], "relaxed_in": "r²SCAN", "starting_structure": "a measured one from the Crystallography Open Database"}, "values": {"is_altermagnet": false, "largest_spin_moment_within_a_sphere_μB": 1.44, "best_other_order_less_best_altermagnet_meV_per_magnetic_atom": -8.0}, "ground_state": {"method": "r²SCAN", "program": "dft", "energy_above_hull_meV_per_atom": 9, "magnetic_order": "antiferromagnetic"}, "notes_on_the_results": {"notes": ["In the calculated order, spins are opposed in all of the Ru–Ru pairs at 2.74 Å. The real crystal's pattern can be another.", "It isn't an altermagnet, since a translation takes one spin's atoms to the other's, which makes the two spins' bands the same at every k-point. Of the orders that were searched, the best altermagnet lies 8 meV per Ru higher. That compares the best order of each sort on the structure and k-points of the search's rougher runs, and so leaves out what each gains by relaxing.", "The remaining notes are on the crystal's structure and ground state.", "The crystal lies 9 meV per atom above another structure of this formula, one built by analogy with a form of Ba₅Nb₂O₁₀, in space group C222_1.", "Without a U, the gap in r²SCAN of a compound with moments on an open d shell can be several times too narrow.", "The ground state leaves out spin–orbit coupling, which is strong on Ru, and can change or remove the moments, and with them the order and any gap."]}}